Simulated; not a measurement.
{"formula": "Y4Ag2InAl", "space_group": "R-3m", "property": "plasma frequency and Fermi velocity", "method": {"name": "r²SCAN", "program": "The DFT code and BoltzTraP2 26.3.1", "known_error": "In our tests on 28 metals, its plasma frequencies missed the measured ones by 13% in the median and were mostly too high, most of all in the magnets Fe and FeSn, at 1.7 and 2.6 times the measured."}, "notes": ["BoltzTraP2 interpolated the bands from 826 irreducible k-points. The sums over the Fermi surface are at 300 K, without spin–orbit coupling. The plasma frequency is Drude's, unscreened. All electrons are taken to have one mean free path λ, which isn't calculated. Correlations that make electrons heavier are left out."], "values": {"plasma_frequency_eV": 2.82, "rms_fermi_velocity_1e5_m_per_s": 3.49, "resistivity_times_mean_free_path_1e-16_ohm_m2": 22.6, "lowest_plasma_frequency_eV": 2.81, "highest_plasma_frequency_eV": 2.82, "resistivity_times_mean_free_path_along_best_axis_1e-16_ohm_m2": 22.6, "resistivity_times_mean_free_path_along_worst_axis_1e-16_ohm_m2": 22.6}, "structure": {"cell": {"a": 5.192, "c": 25.463}, "sites": [["Y", "6c", 0, 0, 0.1268], ["Y", "6c", 0, 0, 0.377], ["Ag", "6c", 0, 0, 0.2488], ["In", "3a", 0, 0, 0], ["Al", "3b", 0, 0, 0.5]], "relaxed_in": "r²SCAN", "starting_structure": "a calculated one from the Alexandria database"}, "ground_state": {"method": "r²SCAN", "program": "dft", "energy_above_hull_meV_per_atom": 13, "magnetic_order": "none"}, "notes_on_the_results": {"notes": ["The plasma frequency is 2.82 eV in the ab plane and 2.81 along c, with a root mean square of 2.82. On their own k-mesh, these sums have 0.62 states per eV and atom at the Fermi level."]}, "run_times": {"this_property": ["r²SCAN single point with band energies (8 atoms, 256 k-points, bands at 48 k-points): 12 s on 4 vCPUs (AMD EPYC).", "r²SCAN single point with band energies, 6 runs (8 atoms, 256 k-points): from 9 s (bands at 132 k-points) to 16 s (bands at 826 k-points) on 16 vCPUs (AMD EPYC), summing to 74 s.", "BoltzTraP2, band interpolation and Boltzmann transport, 4 runs (8 atoms, 5 bands): from 4 s (290 irreducible k-points) to 7 s (826 irreducible k-points) on 4 vCPUs, summing to 21 s.", "Together these used 22 vCPU-minutes."]}}